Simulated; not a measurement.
{"formula": "RbBa2Ni2F11", "space_group": "I4/mmm", "property": "magnetic ordering temperature, exchange couplings and magnons", "method": {"name": "r²SCAN+U (U = 2.4 eV on Ni) fit to collinear orders' energies, with a classical Monte Carlo", "program": "The DFT code and UppASD 6.0.2", "known_error": "On oxides and fluorides with a U it was mostly too low, and came within a quarter of the measured ordering temperature for 7 of 9 in our first test but only 1 of 11 in a second, where it gave 0.1 to 2 times the measured one, and it was far too high for a ferromagnetic iodide."}, "notes": ["The couplings are from the energies of collinear orders, with the relaxed crystal held. 11 runs were made, in cells of up to 32 atoms. The k-meshes have 16 to 32 points.", "The magnons are from linear spin-wave theory without anisotropy.", "The Curie–Weiss temperature is much rougher than an ordering temperature, and can have the wrong sign where couplings compete.", "A coupling's neighbours are the number of such pairs that an atom of its first site has, on average.", "With the same couplings, quantum spins S would have mean-field and Curie–Weiss temperatures (S + 1)/S times as large as these classical ones.", "With a U the couplings and magnons may still be too strong. Classical spins order too low, which can hide that in the temperature.", "The remaining notes are on the crystal's structure and ground state.", "In our tests on five chlorides and bromides, the gap in r²SCAN with a U was up to 1.5 eV too narrow. We have tested no fluoride, whose gap may be several eV too narrow.", "r²SCAN+U can choose the wrong magnetic order, or give one to a crystal that really has none."], "structure": {"cell": {"a": 5.723, "c": 15.713}, "sites": [["Rb", "2a", 0, 0, 0], ["Ba", "4d", 0, 0.5, 0.25], ["Ni", "4e", 0, 0, 0.378], ["F", "2b", 0, 0, 0.5], ["F", "4e", 0, 0, 0.249], ["F", "16m", 0.2244, 0.2244, 0.3709]], "relaxed_in": "r²SCAN+U (U = 2.4 eV on Ni)", "starting_structure": "a calculated one, made by putting other elements into a structure from the Materials Project or the Crystallography Open Database and relaxing it with the learned potential PET-OMat"}, "values": {"neel_temperature_K": 8.5, "mean_field_temperature_K": 211, "curie_weiss_temperature_K": -199, "model_keeps_the_order": true, "magnon_bandwidth_meV": 36, "fastest_magnon_speed_km_per_s": 21, "slowest_magnon_speed_km_per_s": 7.7, "mean_spins_with_what_they_induce_μB": {"Ni": 1.0}, "chief_couplings": [{"pair": "Ni–Ni", "distance_Å": 3.84, "neighbours": 1, "spins": "opposed", "J_meV": -52.9}, {"pair": "Ni–Ni", "distance_Å": 5.71, "neighbours": 4, "spins": "parallel", "J_meV": 0.37}]}, "ground_state": {"method": "r²SCAN+U", "program": "dft", "energy_above_hull_meV_per_atom": 13, "magnetic_order": "antiferromagnetic"}, "notes_on_the_results": {"notes": ["They are fitted to E = −Σ J e·e over pairs of unit vectors, so a positive J favours parallel spins. There are 4 couplings, out to 6.9 Å, which take in those of longer bonds. Of the couplings, 2 are too small to tell from none, and taken as none. The fit misses the energies by 0.08 meV per spin, where those energies span 54 meV per spin.", "All of one atom's couplings add up to: Ni +54.4 meV. In such a sum each counts as positive where it favours this order. In the model, parallel spins lie 53 meV per spin above this order, with the structure held.", "In the model this order is stable against every small turn, so no spiral, canting or other order lies lower."]}, "run_times": {"this_property": ["r²SCAN+U single point, 8 runs (spin-polarised): from 17 s (16 atoms, 32 k-points) to 54 s (32 atoms, 16 k-points) on 4 vCPUs (Intel Xeon), summing to 5.0 min.", "r²SCAN+U single point, 3 runs (32 atoms, 25 k-points, spin-polarised): 14 to 21 s each on 16 vCPUs (Intel Xeon), summing to 53 s.", "UppASD, classical Heisenberg Monte Carlo temperature scan with the model's ground state and spin waves (4 spins and 10 couplings per cell, supercells of some thousands of spins): 20 s on 16 vCPUs (AMD EPYC).", "Together these used 40 vCPU-minutes."]}}